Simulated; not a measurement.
{"formula": "RbCr3O8", "space_group": "C2/m", "property": "infrared spectrum", "method": {"name": "r²SCAN+U (U = 1 eV on Cr), from the harmonic vibrations at Γ and the Born charges, with those charges from Berry phases, and with the electronic permittivity in HSE06", "program": "dft", "known_error": "In our tests of r²SCAN on 200 measured infrared and Raman lines of 41 crystals, half of the frequencies were within 1.6% and nine in ten within 7%, soft ones worst, but no intensity was compared with a measurement; none of those tests was on a magnet."}, "notes": ["In our tests HSE06's electronic permittivity was 5% below the measured one in MnO, and 7 to 25% below PBEsol+U's in four oxides.", "By symmetry, the optical modes are 9Ag + 6Bg, seen in Raman spectra alone; and 7Au + 11Bu, seen in infrared spectra alone.", "Only a few kinds of bond are examined in naming a mode's motion, so it may also stretch others.", "The magnetic order has less symmetry than the atoms, and the modes are averaged over its domains, so any splitting that it causes is left out.", "The lines are at their harmonic, transverse frequencies. Stability away from Γ wasn't calculated. Intensities are areas, averaged over directions and for a mole of the formula as it's written. A relative one has the largest as 100, and is null where symmetry forbids the line. Brackets give the direction of the field that is absorbed. Only the main shares of the kinetic energy are given.", "The remaining notes are on the crystal's structure and ground state.", "In our tests on oxides, the gap in r²SCAN with a U missed measured ones by 0.5 eV on average, and was about as often too wide as too narrow.", "r²SCAN+U can choose the wrong magnetic order, or give one to a crystal that really has none."], "structure": {"cell": {"a": 8.614, "b": 5.451, "c": 8.017, "beta": 95.83}, "sites": [["Rb", "2a", 0, 0, 0], ["Cr", "2c", 0, 0, 0.5], ["Cr", "4i", 0.3754, 0, 0.6953], ["O", "4i", 0.2248, 0, 0.5534], ["O", "4i", 0.323, 0, 0.8809], ["O", "8j", 0.0176, 0.2496, 0.3273]], "relaxed_in": "r²SCAN+U (U = 1 eV on Cr)", "starting_structure": "a calculated one from the Materials Project"}, "values": {"infrared_active_lines": 18, "strongest_line_cm-1": 829, "its_intensity_km_per_mol": 3570, "total_intensity_km_per_mol": 9659, "highest_polar_longitudinal_frequency_cm-1": 1039, "lines": [{"frequency_cm-1": 56, "symmetry": "Bu (⊥ b)", "relative_intensity": 0, "raman_active": false, "kinetic_energy": "Rb 76%"}, {"frequency_cm-1": 72, "symmetry": "Au (∥ b)", "relative_intensity": 0, "raman_active": false, "kinetic_energy": "Rb 76%"}, {"frequency_cm-1": 90, "symmetry": "Bg", "relative_intensity": null, "raman_active": true, "kinetic_energy": "O 100%"}, {"frequency_cm-1": 109, "symmetry": "Bu (⊥ b)", "relative_intensity": 2, "raman_active": false, "kinetic_energy": "Rb 71%, O 18%"}, {"frequency_cm-1": 120, "symmetry": "Ag", "relative_intensity": null, "raman_active": true, "kinetic_energy": "O 67%, Cr 33%"}, {"frequency_cm-1": 134, "symmetry": "Bg", "relative_intensity": null, "raman_active": true, "kinetic_energy": "O 63%, Cr 37%"}, {"frequency_cm-1": 157, "symmetry": "Au (∥ b)", "relative_intensity": 0, "raman_active": false, "kinetic_energy": "O 97%"}, {"frequency_cm-1": 159, "symmetry": "Bu (⊥ b)", "relative_intensity": 0, "raman_active": false, "kinetic_energy": "O 79%"}, {"frequency_cm-1": 159, "symmetry": "Ag", "relative_intensity": null, "raman_active": true, "kinetic_energy": "O 60%, Cr 40%"}, {"frequency_cm-1": 216, "symmetry": "Bg", "relative_intensity": null, "raman_active": true, "kinetic_energy": "O 96%"}, {"frequency_cm-1": 224, "symmetry": "Au (∥ b)", "relative_intensity": 0, "raman_active": false, "kinetic_energy": "O 95%"}, {"frequency_cm-1": 279, "symmetry": "Ag", "relative_intensity": null, "raman_active": true, "kinetic_energy": "O 72%, Cr 28%"}, {"frequency_cm-1": 283, "symmetry": "Bu (⊥ b)", "relative_intensity": 8, "raman_active": false, "kinetic_energy": "Cr 79%, O 21%"}, {"frequency_cm-1": 293, "symmetry": "Au (∥ b)", "relative_intensity": 15, "raman_active": false, "kinetic_energy": "Cr 59%, O 41%"}, {"frequency_cm-1": 352, "symmetry": "Bu (⊥ b)", "relative_intensity": 0, "raman_active": false, "kinetic_energy": "O 90%"}, {"frequency_cm-1": 377, "symmetry": "Ag", "relative_intensity": null, "raman_active": true, "kinetic_energy": "O 99%"}, {"frequency_cm-1": 377, "symmetry": "Bu (⊥ b)", "relative_intensity": 2, "raman_active": false, "kinetic_energy": "Cr 59%, O 41%"}, {"frequency_cm-1": 387, "symmetry": "Au (∥ b)", "relative_intensity": 3, "raman_active": false, "kinetic_energy": "O 82%, Cr 18%"}, {"frequency_cm-1": 395, "symmetry": "Ag", "relative_intensity": null, "raman_active": true, "kinetic_energy": "O 78%, Cr 22%"}, {"frequency_cm-1": 401, "symmetry": "Bg", "relative_intensity": null, "raman_active": true, "kinetic_energy": "O 95%"}, {"frequency_cm-1": 409, "symmetry": "Bu (⊥ b)", "relative_intensity": 6, "raman_active": false, "kinetic_energy": "O 68%, Cr 32%"}, {"frequency_cm-1": 435, "symmetry": "Bg", "relative_intensity": null, "raman_active": true, "kinetic_energy": "O 77%, Cr 23%"}, {"frequency_cm-1": 453, "symmetry": "Au (∥ b)", "relative_intensity": 8, "raman_active": false, "kinetic_energy": "O 74%, Cr 26%"}, {"frequency_cm-1": 459, "symmetry": "Ag", "relative_intensity": null, "raman_active": true, "kinetic_energy": "O 85%, Cr 15%"}, {"frequency_cm-1": 480, "symmetry": "Bu (⊥ b)", "relative_intensity": 7, "raman_active": false, "kinetic_energy": "O 69%, Cr 31%"}, {"frequency_cm-1": 829, "symmetry": "Au (∥ b)", "relative_intensity": 100, "raman_active": false, "kinetic_energy": "O 64%, Cr 36%", "motion": "stretches Cr–O"}, {"frequency_cm-1": 849, "symmetry": "Bu (⊥ b)", "relative_intensity": 59, "raman_active": false, "kinetic_energy": "O 76%, Cr 24%", "motion": "stretches Cr–O"}, {"frequency_cm-1": 850, "symmetry": "Bg", "relative_intensity": null, "raman_active": true, "kinetic_energy": "O 69%, Cr 31%", "motion": "stretches Cr–O"}, {"frequency_cm-1": 879, "symmetry": "Ag", "relative_intensity": null, "raman_active": true, "kinetic_energy": "O 80%, Cr 20%", "motion": "stretches Cr–O"}, {"frequency_cm-1": 925, "symmetry": "Bu (⊥ b)", "relative_intensity": 29, "raman_active": false, "kinetic_energy": "O 84%, Cr 16%", "motion": "stretches Cr–O"}, {"frequency_cm-1": 945, "symmetry": "Ag", "relative_intensity": null, "raman_active": true, "kinetic_energy": "O 90%", "motion": "stretches Cr–O"}, {"frequency_cm-1": 982, "symmetry": "Bu (⊥ b)", "relative_intensity": 30, "raman_active": false, "kinetic_energy": "O 74%, Cr 26%", "motion": "stretches Cr–O"}, {"frequency_cm-1": 1031, "symmetry": "Ag", "relative_intensity": null, "raman_active": true, "kinetic_energy": "O 69%, Cr 31%", "motion": "stretches Cr–O"}]}, "ground_state": {"method": "r²SCAN+U", "program": "dft", "energy_above_hull_meV_per_atom": 0, "magnetic_order": "antiferromagnetic"}, "notes_on_the_results": {"notes": ["The Born charges, as means over directions and each element's atoms, are 1.37 for Rb, 3.73 for Cr and −1.57 for O. A line's dipole needn't follow from the mean Born charges, since their principal values run from 1.09 to 1.74 for Rb, from 2.29 to 5.12 for Cr and from −4.26 to −0.37 for O."]}, "run_times": {"this_property": ["r²SCAN+U finite-difference Γ-point phonons with their ground state (24 atoms, 48 k-points, spin-polarised): 8.1 min on 16 vCPUs (AMD EPYC).", "r²SCAN+U single point with Berry-phase polarisation, 37 runs (24 atoms, 96 k-points, spin-polarised): 14 to 54 s each on 16 vCPUs, summing to 26 min.", "HSE06 single point (24 atoms, 12 k-points, spin-polarised): 25 s on 16 vCPUs (AMD EPYC).", "HSE06 DFPT permittivity and Born charges with their ground state (24 atoms, 12 k-points, further k-points of its own for the field's response, spin-polarised): 3.7 min on 32 vCPUs (AMD EPYC).", "Together these used 11 vCPU-hours."]}}